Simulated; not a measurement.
{"formula": "CaMnO3", "space_group": "Cmcm", "property": "magnetic ground state among collinear orders", "method": {"name": "r²SCAN+U (U = 1.7 eV on Mn)", "program": "dft", "known_error": "On oxides and halides with a U in our tests, it told rightly whether a magnet has a net moment or is an antiferromagnet in 158 of 184, missed measured ordered moments by 0.3 μB on average, and gave an order to 10 of 11 that really have none. Its competing phases and elements may have used any of our builds. Put on one zero, their energies agreed within 0.13 meV per atom in nine of ten, but about one magnetic run in fifty ended in another state."}, "notes": ["The moments are spins alone, and a site's is that within a sphere whose radius is about 0.4 of its atom's shortest bond.", "In our tests on oxides, the gap in r²SCAN with a U missed measured ones by 0.5 eV on average, and was about as often too wide as too narrow."], "caution": "Some of these results are doubtful; see the notes after them.", "values": {"magnetic_order": "ferromagnetic", "kind_of_order_is_decided_in_this_method": true, "net_moment_μB_per_formula_unit": 3.0, "magnetisation_T": 0.68, "site_moments_μB": {"Mn": 2.64}, "list_of_orders": [{"order": "parallel spins", "energy_meV_per_magnetic_atom": 0}, {"order": "spins opposed in none of the Mn–Mn pairs at 2.94 Å, all at 3.58 Å and none at 5.12 Å", "energy_meV_per_magnetic_atom": 1.4}, {"order": "spins opposed in none of the Mn–Mn pairs at 2.94 Å, half at 3.58 Å and none at 5.12 Å", "energy_meV_per_magnetic_atom": 1.7}, {"order": "spins opposed in none of the Mn–Mn pairs at 2.94 Å, all at 3.58 Å and all at 5.12 Å", "energy_meV_per_magnetic_atom": 2.0}]}, "measured": ["Measured on CaMnO3 (orthorhombic perovskite, Pnma): ordered moment 2.75 μB (for Mn).", "Measured on CaMnO3 (perovskite, Pnma): ordered moment 2.7 μB (for Mn, 97% of Mn as Mn4+).", "Measured on CaMnO3 (Pnma): ordered moment 2.6 μB (for Mn)."], "structure": {"cell": {"a": 2.936, "b": 9.818, "c": 7.163}, "sites": [["Ca", "4c", 0, 0.2568, 0.25], ["Mn", "4a", 0, 0, 0], ["O", "4c", 0, 0.9361, 0.25], ["O", "8f", 0, 0.3755, 0.548]], "relaxed_in": "r²SCAN+U (U = 1.7 eV on Mn)", "starting_structure": "a calculated one from the Open Quantum Materials Database"}, "ground_state": {"method": "r²SCAN+U", "program": "dft", "energy_above_hull_meV_per_atom": 44}, "notes_on_the_results": {"notes": ["By their coarse meshes of k-points, the list's energies can be several meV off.", "Another structure of this formula, one from the Materials Project in space group Pnma, lies 32 meV per atom below the crystal.", "The pairs that O bridges at over 140° are Mn–O–Mn at 3.58 Å (141°).", "This is the lowest state found from 11 collinear starts. The list's distances and energies, per Mn, are from rougher runs with fewer k-points, on the structure relaxed from parallel spins. With the two compared states relaxed and with the full k-points, the best other state lies 0.5 meV per Mn higher. The list leaves out further states, from +2.3 up."]}}